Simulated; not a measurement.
{"material": "amorphous Si₃₀Te₅₀Se₂₀", "nominal_atomic_percent": {"Se": 20.0, "Si": 30.0, "Te": 50.0}, "how_its_cells_were_made": "A learned potential (a NEP) cooled 6 melts of about 100 atoms (starting temperature 1200 K) at 0.7 K/ps, under 0.3 GPa, and another, PET-MAD, annealed them. VASP, in r²SCAN+rVV10 without spin, then relaxed each glass's atoms and volume at 0 K. The melts were cooled under a load, which was chosen to bring six trial glasses near their measured densities. So fast a quench leaves more disorder than a real glass has, and the composition may really crystallise or unmix.", "cell": "Number 6 of 6. One cell's values scatter about the glass's.", "atoms_in_the_cell": {"Se": 20, "Si": 30, "Te": 50}, "structure": {"method": "A learned potential's quench, last relaxed in r²SCAN+rVV10 by our DFT code.", "cubic_cell_side_angstrom": 15.07, "positions_angstrom": {"Se": [[11.09, 4.7, 13.64], [5.97, 13.52, 12.23], [3.94, 0.2, 2.28], [6.21, 8.92, 2.78], [9.44, 12.43, 11.04], [8.71, 2.8, 11.42], [14.34, 3.99, 0.57], [8.73, 9.15, 9.9], [5.81, 3.27, 8.73], [11.93, 6.58, 1.46], [14.6, 13.67, 5.57], [7.79, 0.22, 8.62], [2.61, 14.7, 7.62], [0.14, 9.02, 6.83], [3.62, 9.31, 7.48], [9.58, 9.83, 1.83], [13.13, 0.58, 0.24], [2.05, 5.85, 7.09], [7.56, 9.08, 6.31], [4.45, 10.14, 11.08]], "Si": [[5.08, 8.86, 9.23], [11.17, 0.33, 9.95], [14.78, 10.95, 12.4], [3.61, 7.36, 6.27], [13.15, 8.36, 5.95], [10.35, 6.56, 14.83], [8.9, 0.66, 10.61], [0.6, 7.25, 8.22], [8.41, 14.86, 3.14], [2.05, 1.85, 7.19], [8.28, 7.99, 2.34], [2.49, 0.66, 4.02], [1.8, 14.04, 5.57], [14.47, 2.12, 14.27], [14.1, 0.74, 4.96], [12.89, 5.53, 14.77], [2.83, 2.77, 12.86], [10.4, 9.46, 3.95], [4.88, 13.19, 2.47], [9.33, 3.47, 9.29], [8.24, 14.06, 12.09], [7.09, 9.76, 8.42], [6.13, 11.69, 10.83], [13.19, 14.09, 13.66], [4.61, 7.35, 2.36], [8.07, 10.65, 11.49], [7.79, 2.39, 7.98], [6.41, 5.44, 8.4], [3.26, 5.27, 14.61], [13.0, 0.02, 11.48]], "Te": [[11.62, 1.14, 4.76], [0.06, 9.27, 14.25], [13.86, 5.64, 8.9], [14.84, 14.1, 10.01], [13.64, 7.22, 12.98], [8.95, 5.8, 8.47], [2.72, 7.97, 3.95], [9.07, 2.01, 2.04], [7.68, 1.68, 14.79], [3.86, 7.69, 15.0], [0.35, 1.33, 2.91], [5.83, 6.2, 6.04], [9.18, 11.04, 5.59], [2.38, 11.71, 4.92], [6.41, 12.18, 8.38], [7.95, 9.68, 13.75], [9.72, 7.03, 4.22], [1.78, 1.29, 14.64], [1.44, 8.06, 10.47], [11.27, 13.75, 8.02], [10.68, 13.78, 3.72], [13.7, 2.47, 11.91], [12.38, 11.46, 11.78], [12.36, 7.7, 9.85], [12.87, 6.09, 5.25], [1.58, 4.97, 12.69], [6.85, 0.24, 5.07], [8.06, 2.71, 5.51], [13.27, 11.94, 8.81], [5.09, 12.1, 4.71], [7.26, 13.2, 1.61], [5.04, 3.75, 13.59], [12.85, 10.04, 4.03], [2.59, 4.35, 1.82], [2.32, 3.39, 9.2], [2.75, 1.23, 10.9], [5.19, 4.88, 2.52], [10.59, 8.63, 13.38], [9.51, 14.72, 14.14], [11.63, 2.59, 8.79], [1.14, 12.31, 0.96], [8.01, 6.19, 0.56], [3.76, 11.59, 0.8], [3.55, 2.57, 5.31], [11.44, 9.23, 7.66], [5.1, 6.55, 10.21], [0.68, 13.19, 13.32], [1.04, 10.78, 10.24], [14.67, 2.3, 6.88], [11.97, 12.13, 14.57]]}}, "density": {"method": "The volume that VASP's r²SCAN+rVV10 gave after the learned potential's quench.", "known_error": "It was about 4% under the measured density in 32 chalcogenide glasses and films.", "g_per_cm3": 4.27}, "thermal_conductivity": {"method": "Calculated by the harmonic theory of Allen and Feldman, in r²SCAN+rVV10 without spin, by our plane-wave PAW DFT code. That relaxed the cell's atoms again at its volume, to 0.003 eV/Å, and found its force constants by perturbation theory, at 300 eV and Γ. They were interpolated to 4×4×4 wavevectors, with the long-ranged forces of the Born charges. A mode's diffusivity sums its couplings to the others by the heat flux, and we gave that sum's delta function a Gaussian's standard deviation of 0.38 meV, which is four spacings of the lower half of the modes. The modes have Bose–Einstein statistics, and the structure is frozen at every temperature. Anharmonicity, the long free paths of sound waves, any electrons' heat and a film's interfaces are left out.", "known_error": "It usually reads low, and it failed its check on changes. For about 35 chalcogenide glasses and films at room temperature, it gave a median of about 0.75 of the measured value, and 0.6 to 1.15 for eight in ten. Most bulk selenides read about 0.7, as did Ge₂Sb₂Te₅, the best-measured film, while one laboratory's films and two Te-rich glasses mostly read high. It followed the changes among bulk Ge–Ga–Se glasses, but among like tellurides it did worse than assuming none. Other temperatures are unchecked, and many such glasses soften or crystallise below 600 K.", "at_300_k_w_per_m_k": 0.113, "along_x_y_and_z_at_300_k_w_per_m_k": [0.122, 0.107, 0.111], "by_temperature_w_per_m_k": {"100 K": 0.101, "150 K": 0.107, "200 K": 0.11, "250 K": 0.112, "300 K": 0.113, "400 K": 0.114, "500 K": 0.115, "600 K": 0.115}}, "dielectric_response": {"method": "Perturbation theory in r²SCAN+rVV10 by our DFT code, on one shifted k-point, with the ions' part from the harmonic modes at Γ. One soft mode can dominate that part in a cell.", "known_error": "These weren't checked against measurements, and defect levels in a quenched cell's gap can inflate them. In 99 chalcogenide cells the electronic constant was a median 6% above that of a method in VASP, and the static one 9%.", "electronic_dielectric_constant": 8.21, "static_dielectric_constant": 11.1, "mean_born_charges_e": {"Se": -1.38, "Si": 1.87, "Te": -0.57}}, "run_times": ["r²SCAN+rVV10 relaxation, perturbation theory with a field and Allen–Feldman sums in our DFT code (100 atoms): 806 s on 16 vCPUs (AMD EPYC)."]}